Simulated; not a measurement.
{"formula": "AcAgHg", "space_group": "P-6m2", "property": "plasma frequency and Fermi velocity", "method": {"name": "r²SCAN", "program": "The DFT code and BoltzTraP2 26.3.1", "known_error": "In our tests on 28 metals, its plasma frequencies missed the measured ones by 13% in the median and were mostly too high, most of all in the magnets Fe and FeSn, at 1.7 and 2.6 times the measured."}, "notes": ["BoltzTraP2 interpolated the bands from 189 irreducible k-points. The sums over the Fermi surface are at 300 K, without spin–orbit coupling. The plasma frequency is Drude's, unscreened. All electrons are taken to have one mean free path λ, which isn't calculated. Correlations that make electrons heavier are left out."], "values": {"plasma_frequency_eV": 4.64, "rms_fermi_velocity_1e5_m_per_s": 6.48, "resistivity_times_mean_free_path_1e-16_ohm_m2": 16.2, "lowest_plasma_frequency_eV": 3.68, "highest_plasma_frequency_eV": 5.06, "resistivity_times_mean_free_path_along_best_axis_1e-16_ohm_m2": 14.2, "resistivity_times_mean_free_path_along_worst_axis_1e-16_ohm_m2": 22.6}, "structure": {"cell": {"a": 4.962, "c": 3.921}, "sites": [["Ac", "1a", 0, 0, 0], ["Ag", "1d", "1/3", "2/3", 0.5], ["Hg", "1f", "2/3", "1/3", 0.5]], "relaxed_in": "r²SCAN", "starting_structure": "a calculated one from the Open Quantum Materials Database"}, "ground_state": {"method": "r²SCAN", "program": "dft", "energy_above_hull_meV_per_atom": 0, "magnetic_order": "none"}, "notes_on_the_results": {"notes": ["The plasma frequency is 5.06 eV in the ab plane and 3.68 along c, with a root mean square of 4.64. On their own k-mesh, these sums have 0.55 states per eV and atom at the Fermi level.", "The resistivity times λ is 14.2 × 10⁻¹⁶ Ω m² in the ab plane and 22.6 along c, with a harmonic mean of 16.2."]}, "run_times": {"this_property": ["r²SCAN single point with band energies, 3 runs (3 atoms, 640 k-points): from 21 s (bands at 98 k-points) to 44 s (bands at 320 k-points) on 4 vCPUs (Intel Xeon), summing to 1.7 min.", "BoltzTraP2, band interpolation and Boltzmann transport, 2 runs (3 atoms, 4 bands): 15 s (189 irreducible k-points) and 19 s (98 irreducible k-points) on 4 vCPUs (Intel Xeon).", "Together these used 9.1 vCPU-minutes."]}}